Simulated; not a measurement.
{"title": "Selective deposition: H₂ [hydrogen] on what Mo(NMe₂)₄ [tetrakis(dimethylamido)molybdenum] leaves on amorphous HfO₂ with 6.7 OH per nm²", "notation": "A star marks what is bound to the surface. NMe₂ is dimethylamido. Where an atom is called the face's, it may be the fragment's.", "series": [{"series": "Selective deposition: H₂ [hydrogen] on what Mo(NMe₂)₄ [tetrakis(dimethylamido)molybdenum] leaves on each surface", "what_changes": "the surface"}, {"series": "Selective deposition: H₂ [hydrogen] on what each precursor leaves on amorphous HfO₂ with 6.7 OH per nm²", "what_changes": "the precursor"}, {"series": "Selective deposition: each co-reactant on what Mo(NMe₂)₄ [tetrakis(dimethylamido)molybdenum] leaves on amorphous HfO₂ with 6.7 OH per nm²", "what_changes": "the co-reactant"}], "method": {"slab": "The slab was cut from a glass that the learned potential PET-MAD-S 1.6 quenched from the melt, and that r²SCAN+rVV10 relaxed to zero stress. Its lower part is held, and carries three split water molecules. That potential placed the water, and annealed the slab, and r²SCAN+rVV10 then chose among several forms. It carries the product of the fastest first reaction that was found, O–H* + Mo(NMe₂)₄ → O–Mo(NMe₂)₃* + HNMe₂. For this record DFT relaxed all but the 49 held atoms of the slab's 132 (Hf₂₈MoC₆H₃₁N₃O₆₃), in a periodic cell of 11.05 by 10.82 Å at 92° (1.19 nm²) that is 32.5 Å high.", "dft": "Plane-wave PAW DFT, with a cutoff of 540 eV (around which the plane waves fade out), the Γ point alone, Gaussian smearing of 0.01 eV and a dipole correction. Each gas is one molecule in a box, at the same cutoff. Structures were converged on r²SCAN+rVV10's own forces, to 0.03 eV/Å unless a doubt says otherwise, by our optimiser, in which a learned potential only chooses the next point. Each energy is then a single point with a search for lower electronic states, magnetic ones included. The values in HSE06-D3(BJ), optB88-vdW, rev-vdW-DF2 and ωB97M-V are such single points on r²SCAN+rVV10's structures, and not those methods' own minima or saddles.", "search_for_poses": "The bound state is the lowest unreacted one that the searches for reactions met, so only places near the reacting sites were tried.", "search_for_reactions": "The sorts of reaction were chosen by rule, from the molecule's groups and the face's sites. Each was searched with the potential PET-MAD (PET-MAD-S 1.6, learned from r²SCAN without spin), with D3(BJ) added, from many docked starts at a few sites of each kind, by climbing from half-made bonds and by driving them. A second search with a learned potential proposed further paths. DFT followed the likeliest paths of the likeliest sorts, going by their tops and by how firmly their products are held. A product is its own path's, and a lower one may lie at another site. A saddle has a negative curvature in DFT, and was followed down on both sides. No barrier was searched for between the gas, the bound state and a path's own start. A lower path, or another reaction altogether, may exist.", "states": "All of these are r²SCAN+rVV10's, unless a key names another method. An atom's number is its place in the cell, and a bonded neighbour is any atom within about 1.3 times the sum of the covalent radii, which at a saddle can be a mere contact. Energies count from the surface before the step, with any arriving gas far away. An imaginary wavenumber is from DFT's curvature along a direction that the optimiser's model gave, so its size is a lower limit. Atoms' moments are Hirshfeld's. A slab's gap and edges are those of the whole thin slab at its k-points, surface states and underside included, so they aren't the material's own. Where a molecule has no bound empty level, its LUMO is a state of its box. The dipole is the whole cell's, and is positive where its positive end is on top. Lists of vibrations hold the other atoms still, and so can give a smaller imaginary one. Positions are those of the molecule and the atoms that hold it, with the vacuum along +z."}, "known_errors": ["This method's transition states missed our check against measurements: r²SCAN+rVV10 put 18 of 19, mostly of small molecules on silicon and metals, lower against the gas than experiments do, and was off by 0.38 eV on average (76% of their mean size, or 3.7 decades in a rate at 250 °C), and rev-vdW-DF2 by 0.30 eV (59%). A second check judged r²SCAN+rVV10's mean errors by pass marks that we fixed beforehand. Its measurements are mostly of small molecules, and its desorptions mostly of weakly bound ones, near 200 K. The 55 free-energy barriers to desorption from metals were 22% off, mostly too high, which passes, but is no better than guessing one value for all (rev-vdW-DF2 was 30% off, mostly too low, and misses). Without Au and Ag r²SCAN+rVV10's error is 32%, which would miss. The 31 on bare oxides and graphite were 18% off, which passes (rev-vdW-DF2 was 29% off, and misses). The 20 prefactors of desorption were 1.5 decades off, mostly too high, which only just passes, but is no better than guessing one value for all. The 16 free-energy barriers to a first reaction on metals were 26% off, mostly too low, which misses (rev-vdW-DF2 was 26% off, mostly too low, and misses). The 14 free-energy barriers to a layer's decomposition on metals were 51% off, mostly too high, which misses, and is no better than guessing one value for all (rev-vdW-DF2 was 50% off, and misses). The worst was four times too high, in a perfect layer that left its fragments no free site, and 3 more layers gave no value. The 10 chances that a precursor reacts at a collision were 4.2 decades off, too high in 8, which misses, and is no better than guessing one value for all (rev-vdW-DF2 was 4.0 decades off, too high in 8, and misses). About half of those references are our estimates from the dose that saturates a face, whereas the calculation is for its best site. The 12 chances that H₂ or CH₄ reacts at a collision with a metal were 1.6 decades off, too high in 12, which passes (rev-vdW-DF2 was 1.0 decades off, too high in 10, and passes). The 43 full layers' densities were 27% off, which misses. On metals the outcome was right for 42 of 43 molecules that react on heating, and 18 of 27 that leave whole, which misses. Another 5 of its slowest cases hadn't ended. No rate was checked for a precursor of Mo, Ru or Hf, on a native oxide, or for any precursor on a layer.", "In r²SCAN+rVV10, 39 bound states moved by 0.02 eV on average (1% of the binding), and by 0.2 eV at most. The tops of 34 fastest reactions moved by 0.11 eV (11% of the barrier): four were lower by 0.1 to 0.5 eV, and three were higher, the worst by 0.8 and 1.2 eV. Once a slower reaction's top fell by 0.5 eV, which made it the fastest. Both searches share their potentials and their rules for sites, so they can miss the same path.", "Outside the rates, energies are electronic ones, extrapolated to no smearing, with no zero-point, thermal or entropy terms and no spin–orbit coupling. They hold for this slab and coverage, and the slab's size wasn't varied for this case.", "The face is one ideal slab, without steps, defects or impurities other than any that its description names, and it carries one such molecule in each cell.", "These are calculated steps on ideal slabs, and no forecast of whether or where a film grows, even where the methods agree. A rule that we built on such steps called 22 of 50 published cases of selective deposition rightly (44%), where always saying “no selectivity” gets 25."], "doubts": ["This is one patch of 1.2 nm² of one glass, whose sites differ from each other and from other patches'.", "The fragment is taken as given. By r²SCAN+rVV10 at 250 °C and 10 Pa it forms at 10^4.1 s⁻¹ for each site. That first reaction has doubts of its own.", "Some of these results are doubtful; see the notes after them."], "binding": {"value": {"quantity": "adsorption energy, which is negative where it binds. With its sign turned it's the barrier to desorption, if none lies in the way of adsorption", "eV": {"r²SCAN+rVV10": -0.12, "HSE06-D3(BJ)": -0.13, "optB88-vdW": -0.12, "rev-vdW-DF2": -0.09, "ωB97M-V": -0.13}, "agreement": "The slab's 5 methods with dispersion agree on the sign, and span 0.04 eV, or 33% of r²SCAN+rVV10's value."}, "held_by": "no bond or hydrogen bond, going by distances", "shortest_distances_Å": {"its H to the face's Mo": 3.14}, "states": {"the surface alone": {"bonded_neighbours_Å": {"O82": "H96 0.96, Hf74 2.21, Hf64 2.22", "Mo105": "O103 1.91, O100 2.33, N125 1.97, N116 2.02, N107 2.09"}, "bader_charges_e": {"O82": -1.3, "Mo105": 2.03}, "moments_muB": {"cell": 2.0, "Mo105": 1.55, "N116": 0.12}, "gap_eV": {"r²SCAN+rVV10": 1.52, "HSE06-D3(BJ)": 2.65}, "band_edges_from_the_vacuum_eV": {"r²SCAN+rVV10": {"highest_filled": -3.18, "lowest_empty": -1.66}, "HSE06-D3(BJ)": {"highest_filled": -3.93, "lowest_empty": -1.28}}, "dipole_e_Å": 0.52}, "the free molecule": {"bonded_neighbours_Å": {"H133": "H134 0.74", "H134": "H133 0.74"}, "bader_charges_e": {"H133": 0.0, "H134": 0.0}, "homo_lumo_gap_eV": {"r²SCAN+rVV10": 10.91, "HSE06-D3(BJ)": 11.49}}, "the bound molecule": {"bonded_neighbours_Å": {"O82": "H96 0.96, Hf74 2.21, Hf64 2.22", "Mo105": "O103 1.91, O100 2.33, N125 1.97, N116 2.02, N107 2.09", "H133": "H134 0.75", "H134": "H133 0.75"}, "bader_charges_e": {"O82": -1.3, "Mo105": 2.03, "H133": 0.0, "H134": -0.01, "sum over the atoms from the gas": -0.01}, "moments_muB": {"cell": 2.0, "Mo105": 1.54, "N116": 0.12}, "gap_eV": {"r²SCAN+rVV10": 1.52, "HSE06-D3(BJ)": 2.65}, "dipole_e_Å": 0.5}}, "vibrations": {"method": "r²SCAN+rVV10, harmonic, with imaginary wavenumbers written as negative", "moving_atoms": "H2", "zero_point_energy_less_the_reactants_eV": 0.07, "wavenumbers_per_cm": [4306, 405, 363, 208, 167, 153]}, "positions_Å": "Hf64 2.25 10.10 14.75; Hf74 4.60 12.20 16.04; O82 3.09 10.73 16.71; H96 2.44 10.89 17.40; O100 6.34 7.71 16.99; O103 4.95 5.58 18.41; Mo105 6.60 6.42 18.91; N107 8.15 5.75 17.68; N116 6.73 5.22 20.54; N125 7.07 8.06 19.88; H133 4.03 9.16 18.55; H134 4.46 8.72 18.97"}, "notes_on_the_binding": ["HSE06-D3(BJ)'s values are less sure, since the program warned of the surface alone and the bound molecule (dispersion reference change)."], "reactions": [{"sort": "transfer of its hydrogen to the fragment's NMe₂", "equation": "Mo(NMe₂)₃* + H₂ → MoH(NMe₂)₂* + HNMe₂", "reacting_bonds": {"where_the_path's_search_began": "at the grafted Mo, with the molecule's hydrogen going straight to the NMe₂", "bonds_to_form": ["H134–N116", "Mo105–H133"], "bonds_to_break": ["H133–H134"], "bonds_free_to_break_or_stay": ["Mo105–N116"]}, "outcome": "One saddle was found on the path.", "values": [{"quantity": "barrier, from the bound molecule to the highest saddle", "eV": {"r²SCAN+rVV10": 0.7, "HSE06-D3(BJ)": 0.83, "optB88-vdW": 0.8, "rev-vdW-DF2": 0.74, "ωB97M-V": 0.82}, "agreement": "The slab's 5 methods with dispersion span 0.13 eV, or 19% of r²SCAN+rVV10's value."}, {"quantity": "energy of the highest saddle, from the reactants apart", "eV": {"r²SCAN+rVV10": 0.58, "HSE06-D3(BJ)": 0.7, "optB88-vdW": 0.68, "rev-vdW-DF2": 0.65, "ωB97M-V": 0.69}, "agreement": "The slab's 5 methods with dispersion agree on the sign, and span 0.12 eV, or 21% of r²SCAN+rVV10's value."}, {"quantity": "reaction energy with all the products on the surface, from the reactants apart", "eV": {"r²SCAN+rVV10": -0.22, "HSE06-D3(BJ)": -0.2, "optB88-vdW": -0.1, "rev-vdW-DF2": -0.07, "ωB97M-V": -0.39}, "agreement": "The slab's 5 methods with dispersion agree on the sign, and span 0.32 eV, or 145% of r²SCAN+rVV10's value."}, {"quantity": "reaction energy with the by-product in the gas, from the reactants apart", "eV": {"r²SCAN+rVV10": 0.56, "HSE06-D3(BJ)": 0.49, "optB88-vdW": 0.67, "rev-vdW-DF2": 0.55, "ωB97M-V": 0.48}, "agreement": "The slab's 5 methods with dispersion agree on the sign, and span 0.19 eV, or 34% of r²SCAN+rVV10's value."}, {"quantity": "desorption energy of the by-product, which includes the surface's relaxation afterwards, with no barrier searched for", "eV": {"r²SCAN+rVV10": 0.78, "HSE06-D3(BJ)": 0.69, "optB88-vdW": 0.77, "rev-vdW-DF2": 0.62, "ωB97M-V": 0.87}, "agreement": "The slab's 5 methods with dispersion agree on the sign, and span 0.25 eV, or 32% of r²SCAN+rVV10's value."}], "notes": ["HSE06-D3(BJ)'s values are less sure, since the program warned of the surface before the step, the path's start and the surface after the step (dispersion reference change)."], "states": [{"state": "the path's start", "is": "a minimum", "energy_eV": -0.12, "lengths_Å": {"H134–N116": 4.46, "Mo105–H133": 3.78, "H133–H134": 0.75, "Mo105–N116": 2.02}, "bonded_neighbours_Å": {"Mo105": "O103 1.91, O100 2.33, N125 1.97, N116 2.02, N107 2.09", "N116": "C117 1.44, C115 1.45, Mo105 2.02", "H133": "H134 0.75", "H134": "H133 0.75"}, "bader_charges_e": {"Mo105": 2.03, "N116": -1.15, "H133": 0.0, "H134": -0.01, "sum over the atoms from the gas": -0.01}, "moments_muB": {"cell": 2.0, "Mo105": 1.54, "N116": 0.12}, "gap_eV": {"r²SCAN+rVV10": 1.52, "HSE06-D3(BJ)": 2.65}, "dipole_e_Å": 0.5}, {"state": "the saddle", "is": "a saddle", "energy_eV": 0.58, "lengths_Å": {"H134–N116": 1.39, "Mo105–H133": 1.96, "H133–H134": 1.01, "Mo105–N116": 2.14}, "angles_deg": {"H133–H134–N116": 153, "Mo105–N116–H134": 62, "H134–H133–Mo105": 74, "N116–Mo105–H133": 70}, "imaginary_wavenumber_per_cm": 1184, "bonded_neighbours_Å": {"Mo105": "H134 1.94, H133 1.96, O103 1.94, O100 2.21, N125 2.00, N116 2.14, N107 2.17", "N116": "C115 1.45, C117 1.45, Mo105 2.14", "H133": "Mo105 1.96", "H134": "Mo105 1.94"}, "bader_charges_e": {"Mo105": 2.05, "N116": -1.15, "H133": -0.37, "H134": 0.27}, "moments_muB": {"cell": 2.0, "Mo105": 1.65}, "gap_eV": {"r²SCAN+rVV10": 1.69, "HSE06-D3(BJ)": 2.91}, "dipole_e_Å": 0.64}, {"state": "the path's end", "is": "a minimum", "energy_eV": -0.22, "lengths_Å": {"H134–N116": 1.02, "Mo105–H133": 1.8, "H133–H134": 2.55, "Mo105–N116": 2.28}, "bonded_neighbours_Å": {"Mo105": "H133 1.80, O103 1.93, O100 2.10, N125 2.02, N116 2.28, N107 2.31", "N116": "H134 1.02, C115 1.47, C117 1.47, Mo105 2.28", "H133": "Mo105 1.80", "H134": "N116 1.02"}, "bader_charges_e": {"Mo105": 2.02, "N116": -1.07, "H133": -0.49, "H134": 0.38}, "moments_muB": {"cell": 2.0, "Mo105": 1.74}, "gap_eV": {"r²SCAN+rVV10": 1.42, "HSE06-D3(BJ)": 2.7}, "dipole_e_Å": 1.12}, {"state": "the surface after the step", "is": "a minimum", "lengths_Å": {"Mo105–H133": 1.8}, "bonded_neighbours_Å": {"Mo105": "H133 1.80, O103 1.87, O100 2.07, N125 1.94, N107 2.25", "H133": "Mo105 1.80"}, "bader_charges_e": {"Mo105": 1.96, "H133": -0.47}, "moments_muB": {"cell": 2.0, "Mo105": 1.61, "O103": 0.13}, "gap_eV": {"r²SCAN+rVV10": 2.09, "HSE06-D3(BJ)": 3.32}, "band_edges_from_the_vacuum_eV": {"r²SCAN+rVV10": {"highest_filled": -3.8, "lowest_empty": -1.7}, "HSE06-D3(BJ)": {"highest_filled": -4.62, "lowest_empty": -1.29}}, "dipole_e_Å": 0.54}, {"state": "the leaving gas", "is": "a molecule of C₂H₇N", "lengths_Å": {"H134–N116": 1.01}, "bonded_neighbours_Å": {"N116": "H134 1.01, C115 1.45, C117 1.45", "H134": "N116 1.01"}, "bader_charges_e": {"N116": -1.03, "H134": 0.34}, "homo_lumo_gap_eV": {"r²SCAN+rVV10": 5.15, "HSE06-D3(BJ)": 5.6}}], "vibrations_at_its_top": {"method": "r²SCAN+rVV10, harmonic, with imaginary wavenumbers written as negative", "moving_atoms": "C2H8MoN", "zero_point_energy_less_the_reactants_eV": 0.12, "wavenumbers_per_cm": [3118, 3113, 2987, 2979, 2946, 2935, 1743, 1633, 1507, 1490, 1481, 1471, 1441, 1419, 1390, 1252, 1163, 1147, 1094, 1067, 950, 845, 687, 505, 334, 330, 299, 246, 229, 212, 181, 161, 103, 88, 63, -1188]}, "positions_Å": {"the saddle": "O100 6.19 7.80 16.87; O103 5.11 5.54 18.33; Mo105 6.46 6.82 18.84; N107 8.01 5.83 17.69; C115 7.72 6.03 21.63; N116 6.58 5.87 20.74; C117 5.82 4.68 21.07; H118 8.30 6.91 21.36; H119 8.39 5.16 21.55; H120 7.41 6.11 22.68; H121 5.57 4.65 22.14; H122 4.90 4.66 20.49; H123 6.39 3.76 20.84; N125 7.46 8.47 19.38; H133 5.08 7.52 20.03; H134 5.64 6.89 20.59", "the surface after the step": "O100 5.99 8.00 16.62; O103 5.07 5.39 18.44; Mo105 5.77 7.12 18.48; N107 7.75 6.36 17.73; N125 5.87 7.69 20.33; H133 4.19 7.96 18.49"}}], "rates": {"about": "Rates are by transition-state theory, from each named method's energies on r²SCAN+rVV10's structures, with a value for each temperature. The spread is the range of the methods' logarithms. rev-vdW-DF2 and optB88-vdW are close kin, so their agreement shows little. Gases are ideal, with their translation, rigid rotation, symmetry number and spin. Calculated vibrations are r²SCAN+rVV10's harmonic ones, of the whole molecule and of the surface's light atoms that it engages. A small imaginary one counts as real, and any under 50 cm⁻¹ is raised to that. Every site is taken to cover 0.2 nm², to match the calculated one, to ignore its neighbours and to trap each molecule that strikes it while it's empty. Desorption follows from that by detailed balance. “At once” marks a constant over kT/h, about 10¹³ s⁻¹, where this theory fails and no spread is given. A reaction's rate is how fast an unreacted site is converted for good, if that were its only reaction. A product can fall back until its by-product leaves, or until a further step uses it up, which is assumed to take a second. Only the time that a site spends unreacted is counted, so a rate can exceed that step's. The rate includes the wait for a molecule, so it can't exceed the collisions, and methods that all reach that limit may still differ on the barrier. Tunnelling, other conformers and a weakly bound molecule's free gliding are left out, so the spread isn't the whole error. These are single steps on an ideal face, and not rates of growth.", "celsius": [150, 250, 350, 450], "gas_pressure_Pa": 10, "log10_collisions_with_a_site_per_second": [5.3, 5.2, 5.2, 5.1], "the_whole_molecule": {"vibrations": "calculated", "entropy_of_adsorption_J_per_mol_K_at_250_C_and_1_bar": -87, "desorption": {"log10_rate_constant_per_second": {"r²SCAN+rVV10": ["at once", "at once", "at once", "at once"], "rev-vdW-DF2": ["at once", "at once", "at once", "at once"], "optB88-vdW": ["at once", "at once", "at once", "at once"], "HSE06-D3(BJ)": ["at once", "at once", "at once", "at once"], "ωB97M-V": ["at once", "at once", "at once", "at once"]}}, "log10_share_of_sites_taken_if_it_did_not_react": {"r²SCAN+rVV10": [-7.9, -8.0, -8.1, -8.2], "rev-vdW-DF2": [-8.3, -8.3, -8.4, -8.4], "optB88-vdW": [-7.9, -8.0, -8.1, -8.2], "HSE06-D3(BJ)": [-7.8, -8.0, -8.1, -8.1], "ωB97M-V": [-7.8, -7.9, -8.0, -8.1], "spread": [0.5, 0.4, 0.4, 0.3]}}, "reactions": [{"equation": "Mo(NMe₂)₃* + H₂ → MoH(NMe₂)₂* + HNMe₂", "vibrations": "calculated", "over_its_transition_state_from_the_bound_molecule": {"log10_prefactor_per_second_at_250_C": 11.3, "arrhenius_activation_energy_eV_at_250_C": {"r²SCAN+rVV10": 0.68, "rev-vdW-DF2": 0.72, "optB88-vdW": 0.78, "HSE06-D3(BJ)": 0.81, "ωB97M-V": 0.8}, "log10_rate_constant_per_second": {"r²SCAN+rVV10": [3.1, 4.7, 5.7, 6.5], "rev-vdW-DF2": [2.6, 4.3, 5.4, 6.2], "optB88-vdW": [2.0, 3.8, 5.0, 5.8], "HSE06-D3(BJ)": [1.6, 3.5, 4.7, 5.6], "ωB97M-V": [1.7, 3.5, 4.8, 5.6], "spread": [1.5, 1.2, 1.0, 0.9]}}, "log10_reverse_rate_constant_per_second": {"r²SCAN+rVV10": [5.4, 6.9, 7.9, 8.7], "rev-vdW-DF2": [6.4, 7.7, 8.6, 9.2], "optB88-vdW": [5.7, 7.2, 8.1, 8.8], "HSE06-D3(BJ)": [4.3, 6.0, 7.1, 8.0], "ωB97M-V": [2.1, 4.2, 5.7, 6.7], "spread": [4.3, 3.5, 2.9, 2.5]}, "desorption_of_its_by_product": {"log10_prefactor_per_second_at_250_C": 17.2, "arrhenius_activation_energy_eV_at_250_C": {"r²SCAN+rVV10": 0.65, "rev-vdW-DF2": 0.48, "optB88-vdW": 0.64, "HSE06-D3(BJ)": 0.56, "ωB97M-V": 0.74}, "log10_rate_constant_per_second": {"r²SCAN+rVV10": [9.4, 10.9, 11.9, 12.6], "rev-vdW-DF2": [11.4, 12.5, "at once", "at once"], "optB88-vdW": [9.5, 11.0, 12.0, 12.6], "HSE06-D3(BJ)": [10.5, 11.8, 12.6, "at once"], "ωB97M-V": [8.3, 10.0, 11.2, 12.0], "spread": [3.1, 2.5, null, null]}}, "log10_chance_that_a_colliding_molecule_reacts_before_it_leaves": {"r²SCAN+rVV10": [-10.1, -8.6, -7.6, -6.8], "rev-vdW-DF2": [-10.9, -9.2, -8.1, -7.3], "optB88-vdW": [-11.2, -9.5, -8.3, -7.5], "HSE06-D3(BJ)": [-11.5, -9.7, -8.5, -7.6], "ωB97M-V": [-11.3, -9.6, -8.4, -7.6], "spread": [1.4, 1.1, 0.9, 0.8]}, "log10_rate_per_site_per_second": {"r²SCAN+rVV10": [-4.8, -3.4, -2.4, -1.7], "rev-vdW-DF2": [-5.6, -4.0, -2.9, -2.2], "optB88-vdW": [-5.9, -4.3, -3.2, -2.3], "HSE06-D3(BJ)": [-6.2, -4.5, -3.3, -2.5], "ωB97M-V": [-6.1, -4.4, -3.2, -2.4], "spread": [1.4, 1.1, 0.9, 0.8]}}]}, "notes_on_the_results": {"doubts": ["D3's coefficients for Mo switch near these structures, by a step of about 0.11 eV for each such atom, so HSE06-D3(BJ)'s values are less sure."]}, "run_times": ["r²SCAN+rVV10 relaxation, with the learned potential PET-MAD choosing the steps, 6 runs (124 to 134 atoms): 566 to 1,889 s each on 16 vCPUs (AMD EPYC, Intel Xeon).", "r²SCAN+rVV10 single point, with a search for lower electronic states, 9 runs (124 to 134 atoms): 153 to 585 s each on 16 vCPUs (AMD EPYC, Intel Xeon).", "r²SCAN+rVV10 relaxation of a molecule in the DFT code, with the learned potential PET-MAD choosing the steps, 2 runs (2 to 10 atoms): 13 to 22 s each on 8 vCPUs (AMD EPYC).", "r²SCAN+rVV10 single point of a molecule in the DFT code, with a search for lower electronic states, 2 runs (2 to 10 atoms): 18 to 23 s each on 8 vCPUs (AMD EPYC).", "search for the step's paths with the learned potential PET-MAD and D3(BJ) (134 atoms): 3,846 s on 16 vCPUs (AMD EPYC).", "first guesses at the step's saddles with the learned potential PET-MAD and D3(BJ) (134 atoms): 490 s on 16 vCPUs (AMD EPYC).", "searches for saddles and their ends with a learned potential, and not DFT, 3 runs (134 atoms): 8 to 127 s each on one shared H100.", "turning groups about their bonds, with no energies: 5 s on 4 vCPUs (AMD EPYC).", "checks of the proposed structures with the learned potential PET-MAD and D3(BJ) (134 atoms): 539 s on 8 vCPUs (AMD EPYC).", "r²SCAN+rVV10 search for saddles and their ends in the DFT code, with the learned potential PET-MAD choosing the steps (134 atoms): 1,782 s on 32 vCPUs (AMD EPYC).", "anneals by molecular dynamics, and relaxations with a learned potential, and not DFT (124 atoms): 51 s on one shared H100.", "rev-vdW-DF2 single point of a molecule in the DFT code, with a search for lower electronic states, 2 runs (2 to 10 atoms): 10 to 45 s each on 8 vCPUs (AMD EPYC, Intel Xeon).", "optB88-vdW single point of a molecule in the DFT code, with a search for lower electronic states, 2 runs (2 to 10 atoms): 10 to 47 s each on 8 vCPUs (AMD EPYC, Intel Xeon).", "HSE06-D3(BJ) single point of a molecule in the DFT code, with a search for lower electronic states, 2 runs (2 to 10 atoms): 9 to 49 s each on 8 vCPUs (AMD EPYC, Intel Xeon).", "ωB97M-V single point of a molecule in the DFT code, with a search for lower electronic states, 2 runs (2 to 10 atoms): 25 to 108 s each on 8 vCPUs (AMD EPYC, Intel Xeon).", "rev-vdW-DF2 single point, with a search for lower electronic states (132 atoms): 276 s on 16 vCPUs (Intel Xeon).", "optB88-vdW single point, with a search for lower electronic states (132 atoms): 399 s on 16 vCPUs (Intel Xeon).", "HSE06-D3(BJ) single point, with a search for lower electronic states (132 atoms): 2,666 s on 16 vCPUs (Intel Xeon).", "ωB97M-V single point, with a search for lower electronic states (132 atoms): 5,515 s on 16 vCPUs (Intel Xeon).", "rev-vdW-DF2 single points on 4 structures in the DFT code, with a search for lower electronic states (134 atoms): 1,167 s on 16 vCPUs (Intel Xeon).", "optB88-vdW single points on 4 structures in the DFT code, with a search for lower electronic states (134 atoms): 1,126 s on 16 vCPUs (Intel Xeon).", "HSE06-D3(BJ) single points on 4 structures in the DFT code, with a search for lower electronic states (134 atoms): 3,437 s on 16 vCPUs (Intel Xeon).", "a run of the DFT code that needed more memory (124 atoms): 2,421 s on 16 vCPUs (AMD EPYC).", "ωB97M-V single points on 4 structures in the DFT code, with a search for lower electronic states (134 atoms): 13,940 s on 32 vCPUs (Intel Xeon).", "r²SCAN+rVV10 force constants by finite differences in the DFT code, 6 runs (124 to 134 atoms): 367 to 4,455 s each on 16 vCPUs (AMD EPYC, Intel Xeon).", "r²SCAN+rVV10 force constants by finite differences in the DFT code, 2 runs (2 to 10 atoms): 25 to 215 s each on 8 vCPUs (AMD EPYC)."]}